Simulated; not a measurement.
{"film": "organosilicate glass (SiCOH) with one methyl group to each Si", "guest": "Ba", "charge": "+2", "method": "Plane-wave PAW DFT in our DFT code, at Γ, in fixed periodic cells with one added atom of the guest. Many starts were proposed by a learned potential, and r²SCAN found every structure here, with a cutoff of 330 eV, coarse grids and a held total spin. Energies are single points at those structures, with a free spin and the program's search for lower electronic states, in r²SCAN, r²SCAN+rVV10 and PBEsol at 570 eV, and in HSE06 and DD-PBE0 at 510 eV. (The cutoffs are smooth, and the program's warnings quote their upper ends, 10% higher.) Another method may prefer another site, spin or path than r²SCAN's. DD-PBE0 is PBE0 with 1/ε∞ of exact exchange, here 0.47. A full shell with a wide gap was tested for a magnetic state only in r²SCAN. There is no spin–orbit coupling, and no thermal or zero-point term. A cell's highest filled and lowest empty Kohn–Sham levels are given where they lie at the guest, shifted for its images, which can put them outside the gap.", "cells": "The film is modelled by 5 periodic cells, with no surface, which were chosen from 12 for a low energy and a wide gap. Each was built from chosen groups, with no dangling bond, by Wooten, Winer and Weaire's bond switching on our own rough springs, at a chosen 1.3 g/cm³, so its chemistry is assumed, and a deposited film has more defects. The learned potential PET-MAD-S 1.6 then relaxed each, with or without a brief anneal, and kept whichever of 70 or more local disturbances lowered it, and r²SCAN+rVV10 relaxed it to zero stress. This record uses 3 of them.", "check_against_measurements": "This film and charge haven't been checked. In the method's main check, which it missed, singly charged ions' barriers in SiO₂ and As₂Se₃ were about a quarter too low. Six looser comparisons were from 56% too low to 31% too high, and four disputed or doubtful measurements were missed by factors of 2 to 9.", "known_errors": "Cells' barriers scatter by a median 21% of their mean. A missed chain leaves a barrier too high, and a missed site too low. Searched twice as hard from another seed, 11 barriers under 2.8 eV moved by a mean of 7% (37% at worst). Higher ones are usually too high: 11 moved by a mean of 12% (39% at worst), mostly downwards. The RPA, at r²SCAN's structures, differed from 113 full shells' barriers by a mean of 4%, and VASP's r²SCAN from 14 barriers by 1%. In cells four times as large, 9 barriers at charge +1 moved by a mean of 1.4%, and 3 other saddles weren't found again. Real films have rarer and deeper traps, and other defects, than a few small cells do.", "film_alone": {"atoms_in_a_cell": {"Si": 22, "C": 22, "O": 33, "H": 66}, "density_g_per_cm3": 1.5, "r²SCAN_permittivity_at_Γ_as_a_median_of_three_cells": {"static": 3.07, "optical": 2.14}, "gap_at_Γ_eV": {"r²SCAN": 6.06, "r²SCAN+rVV10": 5.91, "PBEsol": 5.47, "HSE06": 6.88, "DD-PBE0": 9.55}}, "definitions": "A cell's barrier is the highest top on the lowest chain of hops found that takes the guest from its lowest site to a site at least 10 Å away, and counts from the lowest site. The search, in r²SCAN, pulled the guest from the low sites in many directions, ran elastic bands between some of them, converged the saddles that mattered, and relaxed to both sides of each. The other methods were run only at the first site and r²SCAN's one or two highest tops, so they can miss their own highest. It's that atom's own barrier, with no field and no other defect. The charge is the whole cell's, and the barrier has no correction for its images. The film's strain energy is that of its atoms as they stand, with the guest taken away, over the untouched film. Its lasting change compares the last site with the first, each emptied and relaxed. Two of the film's atoms count as bonded up to 0.33 Å over their covalent radii's sum, unless both are Si, Ge, B or P and they share two or more N, O or C neighbours. A bond is listed as broken or made only if their distance also changes by over 0.5 Å, and a metal's contacts with metals, Si or Ge aren't listed.", "this_charge's_mean_energy_over_the_stablest_at_mid-gap_eV": {"r²SCAN": 0.0, "HSE06": 0.0}, "mean_barrier_eV": {"r²SCAN": 1.31, "r²SCAN+rVV10": 1.36, "PBEsol": 1.34, "HSE06": 1.28, "DD-PBE0": 1.34}, "methods_spread_percent_of_r²SCAN's": 6, "methods_agree_on_the_cells'_order": true, "rates": {"about": "log₁₀ of the rate a second of such a move, from each method's mean barrier, with an assumed prefactor of 10¹³ a second, no field, and the film and the charge unchanged. An error of 0.2 eV is 1.5 powers of ten at 400 °C.", "100 °C": {"r²SCAN": -4.7, "r²SCAN+rVV10": -5.4, "PBEsol": -5.1, "HSE06": -4.3, "DD-PBE0": -5.1, "r²SCAN's_slowest_and_fastest_cells": [-7.5, -3.2]}, "400 °C": {"r²SCAN": 3.2, "r²SCAN+rVV10": 2.8, "PBEsol": 3.0, "HSE06": 3.4, "DD-PBE0": 3.0, "r²SCAN's_slowest_and_fastest_cells": [1.6, 4.0]}}, "by_cell": {"cell 1": {"search": "108 pulls and 4 bands met 73 sites and 10 converged saddles, in 6,746 force calls, of which the last 3,897 gained little or nothing.", "barrier_eV": {"r²SCAN": 1.52, "r²SCAN+rVV10": 1.57, "PBEsol": 1.68, "HSE06": 1.5, "DD-PBE0": 1.55}, "r²SCAN": {"lowest_site": {"film's_bonds_changed": "none", "neighbours_Å": "O 2.64, O 2.77, O 2.78, O 2.78, O 2.89, O 2.91, O 2.93, O 2.93, O 3.01, O 3.04", "guest's_Bader_charge_e": 1.67, "cell's_moment_μB": 0, "film's_strain_energy_eV": 1.5, "atoms_within_3.6_Å_of_the_guest_xyz": "O -1.45 -0.93 2.00; O 0.45 1.26 -2.43; O 0.90 -0.18 2.62; O 2.29 -0.28 -1.55; O -1.96 0.30 -2.10; O -1.32 2.50 0.69; O -2.58 -1.36 -0.26; O -0.79 -1.96 -2.03; O 2.04 -2.21 0.13; O 2.89 0.04 0.94; Si -2.27 -1.29 -1.87; Si 3.05 -1.02 -0.29; Si -0.64 -0.14 3.20; Si -1.14 1.55 -2.79; Si 2.09 1.06 -2.48; Si -2.71 -1.75 1.33; Si 2.49 0.23 2.54; O -1.14 1.39 3.11"}, "highest_top": {"distance_from_the_lowest_site_Å": 5.7, "film's_bonds_changed_since_then": "none", "neighbours_Å": "H 2.64, O 2.67, H 2.77, H 2.78, H 2.94, O 3.05, O 3.32", "guest's_Bader_charge_e": 1.71, "cell's_moment_μB": 0, "lowest_empty_level": {"over_the_film's_valence_edge_eV": 3.07, "share_on_the_guest": 0.42}, "film's_strain_energy_eV": 1.29, "atoms_within_3.6_Å_of_the_guest_xyz": "H -1.52 -1.95 -0.94; O 0.37 0.01 2.65; H -0.89 2.56 0.55; H -1.85 1.91 -0.84; H 1.72 -2.32 0.54; C -1.16 2.70 -0.50; H -0.26 -2.00 -2.22; H -0.28 2.76 -1.14; H -1.63 -0.85 -2.38; C -1.31 -1.82 -2.01; O -0.68 -2.24 1.95; H 1.81 2.27 -1.15; C 2.06 -1.92 1.51; H 2.71 -1.06 1.34; Si 0.66 -1.63 2.70; O -1.96 1.08 2.44; H 2.37 2.38 0.56; H -3.33 -0.86 -0.45"}, "hops": [{"top_eV": 0.49, "top_is": "the highest point of a pull or a band, as no saddle converged", "neighbours_at_the_top_Å": "O 2.73, H 2.77, O 2.80, H 2.85, O 2.87, O 2.89, O 2.96, H 2.99, O 3.07, O 3.17, O 3.18", "next_site_eV": 0.32, "neighbours_there_Å": "H 2.78, O 2.78, O 2.80, O 2.83, H 2.83, O 2.84, H 2.86, O 2.86, O 3.07, O 3.16", "guest_moves_Å": 3.1, "film's_largest_move_Å": 2.1, "lesser_sites_passed": 1}, {"top_eV": 1.52, "neighbours_at_the_top_Å": "H 2.64, O 2.67, H 2.77, H 2.78, H 2.94, O 3.05, O 3.32", "next_site_eV": 0.94, "neighbours_there_Å": "O 2.76, O 2.77, H 2.83, H 2.84, O 2.85, H 2.92, H 3.00, H 3.02", "guest_moves_Å": 6.0, "film's_largest_move_Å": 1.7, "lesser_sites_passed": 1}, {"top_eV": 1.13, "top_is": "the highest point of a pull or a band, as no saddle converged", "neighbours_at_the_top_Å": "O 2.75, O 2.80, O 2.81, H 2.84, H 2.93, H 2.96, H 2.98", "next_site_eV": 0.94, "neighbours_there_Å": "H 2.88, O 2.89, O 2.94, H 2.94, O 2.94, O 2.98, H 2.99, O 3.05", "guest_moves_Å": 1.0, "film's_largest_move_Å": 1.8}, {"top_eV": 1.12, "top_is": "the highest point of a pull or a band, as no saddle converged", "neighbours_at_the_top_Å": "O 2.60, O 2.71, H 2.71, O 2.81, H 2.93", "next_site_eV": 0.64, "neighbours_there_Å": "O 2.70, O 2.74, O 2.74, O 2.77, H 3.04", "guest_moves_Å": 1.2, "film's_largest_move_Å": 3.1}, {"top_eV": 0.9, "neighbours_at_the_top_Å": "O 2.63, O 2.65, O 2.72, H 2.95, H 2.99, H 3.00, O 3.08", "next_site_eV": 0.75, "neighbours_there_Å": "O 2.63, O 2.63, H 2.77, H 2.78, O 2.81, H 2.83, H 2.84, H 2.87, H 3.03", "guest_moves_Å": 2.6, "film's_largest_move_Å": 1.4}], "film's_bonds_changed_at_the_end": "none", "lasting_change_in_the_film_eV": 0.0}}, "cell 2": {"search": "110 pulls and 2 bands met 70 sites and 11 converged saddles, in 6,173 force calls, of which the last 4,245 gained little or nothing.", "barrier_eV": {"r²SCAN": 1.2, "r²SCAN+rVV10": 1.25, "PBEsol": 1.2, "HSE06": 1.15, "DD-PBE0": 1.25}, "r²SCAN": {"lowest_site": {"film's_bonds_changed": "none", "neighbours_Å": "O 2.68, O 2.70, H 2.81, H 2.83, O 2.84, O 2.91, H 2.94, O 2.99, O 3.36", "guest's_Bader_charge_e": 1.72, "cell's_moment_μB": 0, "lowest_empty_level": {"over_the_film's_valence_edge_eV": 3.36, "share_on_the_guest": 0.28}, "film's_strain_energy_eV": 1.52, "atoms_within_3.6_Å_of_the_guest_xyz": "O -0.77 2.48 -0.67; O 0.69 -2.14 -1.48; H 1.63 -0.60 2.21; H -1.68 -1.84 -1.34; O 0.41 2.32 1.58; O 1.68 0.02 -2.38; H -2.71 -1.12 -0.04; O 2.77 1.07 -0.35; H 2.50 -1.53 0.95; C 2.60 -0.77 1.73; C -2.68 -1.48 -1.07; O -0.28 -3.31 0.55; O -2.60 1.20 -1.88; Si 1.18 -1.45 -2.91; H -3.13 0.54 1.49; Si -0.33 3.45 0.61"}, "highest_top": {"distance_from_the_lowest_site_Å": 6.8, "film's_bonds_changed_since_then": "none", "neighbours_Å": "H 2.63, H 2.77, H 2.78, O 2.80, H 2.89, H 2.90, H 2.94, O 2.95, H 3.04", "guest's_Bader_charge_e": 1.72, "cell's_moment_μB": 0, "lowest_empty_level": {"over_the_film's_valence_edge_eV": 2.81, "share_on_the_guest": 0.37}, "film's_strain_energy_eV": 1.27, "atoms_within_3.6_Å_of_the_guest_xyz": "H -0.50 -1.28 -2.24; H 1.22 -1.70 -1.82; H -1.87 0.76 1.91; O 1.57 1.56 -1.72; H 1.72 1.62 1.66; C 0.21 -2.08 -2.01; H -1.73 2.19 0.79; H 0.72 2.76 0.69; O 0.35 -2.87 0.60; H 1.23 -0.63 2.71; C 1.74 2.42 0.91; C -2.03 1.84 1.78; Si -0.40 -3.33 -0.78; Si 2.74 2.04 -0.61; H -1.54 -1.71 2.66; O -3.40 -0.97 -0.48; C 1.70 -1.62 2.69"}, "hops": [{"top_eV": 0.39, "neighbours_at_the_top_Å": "O 2.67, H 2.70, H 2.71, H 2.77, H 2.85, H 2.85, O 2.89, H 3.00, O 3.01, H 3.05", "next_site_eV": 0.2, "neighbours_there_Å": "O 2.74, H 2.77, H 2.83, H 2.84, O 2.86, O 2.91, H 2.93, H 2.96, O 3.27", "guest_moves_Å": 2.9, "film's_largest_move_Å": 3.1, "lesser_sites_passed": 3}, {"top_eV": 1.2, "neighbours_at_the_top_Å": "H 2.63, H 2.77, H 2.78, O 2.80, H 2.89, H 2.90, H 2.94, O 2.95, H 3.04", "next_site_eV": 0.33, "neighbours_there_Å": "O 2.69, O 2.71, H 2.84, H 2.91, H 2.99, O 3.02, O 3.23", "guest_moves_Å": 6.3, "film's_largest_move_Å": 2.2, "lesser_sites_passed": 1}, {"top_eV": 0.79, "neighbours_at_the_top_Å": "O 2.82, O 2.83, O 2.88, H 2.90, H 2.91, H 2.95, H 2.95, H 2.98, H 3.04", "next_site_eV": 0.18, "neighbours_there_Å": "O 2.73, H 2.77, O 2.77, O 2.83, H 2.88, H 2.90, O 2.90, O 3.17", "guest_moves_Å": 5.3, "film's_largest_move_Å": 1.8, "lesser_sites_passed": 1}, {"top_eV": 0.82, "neighbours_at_the_top_Å": "O 2.70, H 2.78, O 2.78, H 2.78, O 2.80, O 2.82, H 2.94, O 3.25", "next_site_eV": 0.49, "neighbours_there_Å": "O 2.74, O 2.75, O 2.77, H 2.83, O 2.83, H 2.87, H 2.88, O 2.94, O 3.08", "guest_moves_Å": 3.4, "film's_largest_move_Å": 1.9, "lesser_sites_passed": 1}], "film's_bonds_changed_at_the_end": "none", "lasting_change_in_the_film_eV": 0.0}}, "cell 3": {"search": "130 pulls and 8 bands met 101 sites and 10 converged saddles, in 8,720 force calls, of which the last 4,051 gained little or nothing.", "barrier_eV": {"r²SCAN": 1.21, "r²SCAN+rVV10": 1.27, "PBEsol": 1.13, "HSE06": 1.17, "DD-PBE0": 1.22}, "r²SCAN": {"lowest_site": {"film's_bonds_changed": "none", "neighbours_Å": "O 2.75, O 2.82, O 2.82, O 2.82, O 2.88, H 2.98, H 3.06, O 3.08", "guest's_Bader_charge_e": 1.72, "cell's_moment_μB": 0, "film's_strain_energy_eV": 1.27, "atoms_within_3.6_Å_of_the_guest_xyz": "O 0.09 1.25 -2.44; O -0.78 2.68 0.40; O 2.10 1.62 -0.95; O -0.55 -1.16 -2.51; O 2.18 1.08 1.54; H 0.48 -2.58 1.43; H 2.12 -1.95 1.02; O -3.04 -0.05 -0.50; H -1.94 -1.14 2.23; H 2.34 -1.68 -1.33; H -0.42 1.14 3.19; Si -0.88 0.24 -3.31; C 1.55 -2.62 1.66; Si 1.30 2.32 -2.23; H -1.06 -3.28 -0.65; Si 2.87 2.07 0.42"}, "highest_top": {"distance_from_the_lowest_site_Å": 10.2, "film's_bonds_changed_since_then": "none", "neighbours_Å": "O 2.62, O 2.64, H 2.83, H 2.93, O 3.22, O 3.33", "guest's_Bader_charge_e": 1.74, "cell's_moment_μB": 0, "lowest_empty_level": {"over_the_film's_valence_edge_eV": 2.79, "share_on_the_guest": 0.41}, "film's_strain_energy_eV": 1.13, "atoms_within_3.6_Å_of_the_guest_xyz": "O -0.16 -0.05 2.62; O 0.24 -2.23 1.40; H 2.40 -1.24 -0.85; H 1.06 -2.26 -1.52; C 1.93 -2.23 -0.84; H -3.01 -0.23 0.71; H -2.96 0.40 -0.99; O 1.47 1.88 2.16; Si -0.48 -1.67 2.79; H 2.65 1.91 -0.65; O 2.91 -0.17 1.60; Si 1.58 -3.01 0.82; Si 0.31 1.43 3.24; C -3.56 -0.11 -0.23"}, "hops": [{"top_eV": 0.64, "top_is": "the highest point of a pull or a band, as no saddle converged", "neighbours_at_the_top_Å": "O 2.65, O 2.66, O 2.69, H 2.75, H 2.86, H 2.87, O 2.91, H 3.03, O 3.07", "next_site_eV": 0.18, "neighbours_there_Å": "O 2.69, O 2.75, O 2.76, H 2.78, O 2.88, H 2.94, H 2.95, O 2.96, H 3.00, O 3.17", "guest_moves_Å": 2.1, "film's_largest_move_Å": 2.4}, {"top_eV": 0.85, "top_is": "the highest point of a pull or a band, as no saddle converged", "neighbours_at_the_top_Å": "H 2.67, O 2.71, H 2.73, O 2.79, H 2.82, H 2.89, O 3.03, O 3.22, O 3.29, O 3.33", "next_site_eV": 0.22, "neighbours_there_Å": "O 2.67, O 2.75, O 2.76, H 2.89, H 2.91, O 2.94, H 3.02, O 3.12, O 3.37", "guest_moves_Å": 0.3, "film's_largest_move_Å": 1.5}, {"top_eV": 1.2, "top_is": "the highest point of a pull or a band, as no saddle converged", "neighbours_at_the_top_Å": "H 2.65, H 2.66, O 2.69, H 2.79, O 2.83, H 2.94, O 3.02, O 3.05", "next_site_eV": 0.11, "neighbours_there_Å": "O 2.83, O 2.89, O 2.91, O 2.93, O 2.94, H 3.05, O 3.26, O 3.27", "guest_moves_Å": 3.9, "film's_largest_move_Å": 4.3, "lesser_sites_passed": 2}, {"top_eV": 0.78, "top_is": "the highest point of a pull or a band, as no saddle converged", "neighbours_at_the_top_Å": "O 2.66, H 2.79, O 2.79, O 2.87, O 2.89, H 2.90, O 3.02, O 3.13, O 3.21", "next_site_eV": 0.3, "neighbours_there_Å": "H 2.78, O 2.79, O 2.82, O 2.87, O 2.99, O 3.00, O 3.02, O 3.04", "guest_moves_Å": 2.5, "film's_largest_move_Å": 3.3, "lesser_sites_passed": 1}, {"top_eV": 1.0, "top_is": "the highest point of a pull or a band, as no saddle converged", "neighbours_at_the_top_Å": "O 2.70, H 2.76, H 2.78, H 2.81, H 2.91, H 2.93, O 2.93, H 3.02, O 3.20", "next_site_eV": 0.42, "neighbours_there_Å": "O 2.60, O 2.65, O 2.76, O 2.89, H 2.90, H 2.92, H 2.93", "guest_moves_Å": 4.7, "film's_largest_move_Å": 2.7, "lesser_sites_passed": 1}, {"top_eV": 1.21, "top_is": "the highest point of a pull or a band, as no saddle converged", "neighbours_at_the_top_Å": "O 2.62, O 2.64, H 2.83, H 2.93, O 3.22, O 3.33", "next_site_eV": 1.11, "neighbours_there_Å": "O 2.61, O 2.66, H 2.78, H 2.95, H 2.99, O 3.01, H 3.05, O 3.10", "guest_moves_Å": 2.2, "film's_largest_move_Å": 1.6}], "film's_bonds_changed_at_the_end": "none", "lasting_change_in_the_film_eV": 0.0}}}, "doubts": ["Some of these results are doubtful; see the notes after them."], "notes_on_the_results": {"doubts": ["The highest top in cell 3 is the highest point of a pull or a band, as no saddle converged, so it's rough, and more often too high than too low."]}, "run_times": ["further relaxations at one charge, in r²SCAN at the searches' cutoff, in our DFT code, 3 runs (144 atoms): 617 to 3,670 s each on 8 vCPUs (AMD EPYC, Intel Xeon).", "a stretch of the search for hops, in r²SCAN at the searches' cutoff, in our DFT code, 6 runs (144 atoms): 4,149 to 7,829 s each on 16 vCPUs (AMD EPYC, Intel Xeon).", "single points in r²SCAN, with the search for lower states, in our DFT code, 10 runs (143 to 144 atoms): 98 to 652 s each on 8 vCPUs (AMD EPYC, Intel Xeon).", "single points in r²SCAN, then r²SCAN+rVV10, then PBEsol, with the search for lower states, in our DFT code, 7 runs (144 atoms): 91 to 234 s each on 8 vCPUs (AMD EPYC, Intel Xeon).", "single points in HSE06, then DD-PBE0, with the search for lower states, in our DFT code, 7 runs (144 atoms): 14 to 23 s each on one H100.", "relaxations of the film with the guest taken out, in r²SCAN at the searches' cutoff, in our DFT code, 3 runs (143 atoms): 285 to 740 s each on 4 vCPUs (AMD EPYC 9755, Intel Xeon).", "bands that could complete a lower chain, in r²SCAN at the searches' cutoff, in our DFT code (144 atoms): 26 s on one H100."]}